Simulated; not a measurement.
{"formula": "C20H15N3O", "space_group": "P-1", "property": "relaxed structure and formation energy", "method": {"name": "r²SCAN+rVV10", "program": "dft", "known_error": "On molecular and organic crystals with hydrogen in our tests, none with a Hubbard U, it put 14 formation energies 0.1 eV per atom below their measured enthalpies, and made volumes 5% too small, on average. Its competing phases and elements may have used any of our builds. Put on one zero, their energies agreed within 0.13 meV per atom in nine of ten, but about one magnetic run in fifty ended in another state."}, "notes": ["The hull is built from a list of measured and predicted phases of these elements, in the same method. Most of those were relaxed by a learned potential and then loosely by DFT, which in a few left the potential's cell as it was.", "The formation energy leaves out zero-point energy, which matters with so much hydrogen, and in our tests those of compounds rich in N–H bonds lay 0.06 to 0.19 eV per atom below their measured enthalpies.", "The cohesive energy is relative to free atoms, and not to free molecules.", "An organic compound can lie far above the hull and still keep, since its bonds change only over high barriers.", "The groups are judged by their atoms' distances, and leave out bonds to metals.", "A label such as C1 counts that element's sites, in the structure's order.", "The formation energy is relative to graphite, H₂ molecules, O₂ molecules and N₂ molecules.", "Our list of phases has no other structure of this formula, so none was compared.", "In a crystal of molecules, the gap in r²SCAN+rVV10 was typically 35 to 45% narrower than by G₀W₀ in our tests."], "structure": {"cell": {"a": 8.844, "b": 9.656, "c": 10.077, "alpha": 86.02, "beta": 69.8, "gamma": 68.4}, "sites": [["C", "2i", 0.0162, 0.0839, 0.2854], ["C", "2i", 0.063, 0.7131, 0.8682], ["C", "2i", 0.0742, 0.8481, 0.8113], ["C", "2i", 0.1107, 0.5322, 0.3347], ["C", "2i", 0.109, 0.2977, 0.2557], ["C", "2i", 0.143, 0.6511, 0.9684], ["C", "2i", 0.1666, 0.9182, 0.8515], ["C", "2i", 0.1905, 0.6161, 0.3707], ["C", "2i", 0.1999, 0.3796, 0.2965], ["C", "2i", 0.2317, 0.7222, 0.0085], ["C", "2i", 0.2443, 0.8551, 0.9495], ["C", "2i", 0.3134, 0.2612, 0.7821], ["C", "2i", 0.3613, 0.5497, 0.3658], ["C", "2i", 0.3658, 0.9726, 0.3338], ["C", "2i", 0.3718, 0.3138, 0.2907], ["C", "2i", 0.3879, 0.2266, 0.6364], ["C", "2i", 0.4011, 0.178, 0.8691], ["C", "2i", 0.4411, 0.9396, 0.1876], ["C", "2i", 0.4521, 0.3991, 0.3238], ["C", "2i", 0.4521, 0.8873, 0.4221], ["H", "2i", 0.0216, 0.4163, 0.6632], ["H", "2i", 0.1219, 0.7346, 0.398], ["H", "2i", 0.1314, 0.5487, 0.014], ["H", "2i", 0.172, 0.0226, 0.8071], ["H", "2i", 0.134, 0.0737, 0.4905], ["H", "2i", 0.1901, 0.3523, 0.8265], ["H", "2i", 0.2927, 0.6749, 0.0864], ["H", "2i", 0.3158, 0.9085, 0.9811], ["H", "2i", 0.3223, 0.29, 0.5662], ["H", "2i", 0.3466, 0.2057, 0.9825], ["H", "2i", 0.3757, 1.0055, 0.1184], ["H", "2i", 0.4241, 0.6159, 0.392], ["H", "2i", 0.3946, 0.9128, 0.5358], ["H", "2i", 0.4446, 0.1969, 0.2578], ["H", "2i", 0.4138, 0.6529, 0.6828], ["O", "2i", 0.0148, 0.9685, 0.3442], ["N", "2i", 0.0241, 0.3595, 0.1712], ["N", "2i", 0.1145, 0.1596, 0.3086], ["N", "2i", 0.2114, 0.0954, 0.396]], "relaxed_in": "r²SCAN+rVV10", "before_relaxation": {"source": "a measured one from the Crystallography Open Database", "space_group": "P-1", "cell": {"a": 9.036, "b": 9.734, "c": 10.511, "alpha": 83.84, "beta": 69.58, "gamma": 68.22}, "sites": [["C", "2i", 0.0145, 0.0797, 0.2853], ["C", "2i", 0.0576, 0.7225, 0.8731], ["C", "2i", 0.0715, 0.8544, 0.8117], ["C", "2i", 0.1004, 0.5205, 0.3295], ["C", "2i", 0.1091, 0.2914, 0.246], ["C", "2i", 0.1335, 0.6632, 0.9714], ["C", "2i", 0.1631, 0.9239, 0.8462], ["C", "2i", 0.1727, 0.6071, 0.3637], ["C", "2i", 0.1932, 0.3754, 0.2861], ["C", "2i", 0.2211, 0.732, 0.0064], ["C", "2i", 0.2368, 0.8626, 0.9436], ["C", "2i", 0.3318, 0.2597, 0.7703], ["C", "2i", 0.3404, 0.5499, 0.3528], ["C", "2i", 0.3591, 0.9701, 0.3322], ["C", "2i", 0.3624, 0.3194, 0.2764], ["C", "2i", 0.4017, 0.2237, 0.634], ["C", "2i", 0.4174, 0.1817, 0.8546], ["C", "2i", 0.4301, 0.9341, 0.1946], ["C", "2i", 0.4356, 0.4065, 0.3074], ["C", "2i", 0.4446, 0.8902, 0.4173], ["H", "2i", 0.0128, 0.4392, 0.6642], ["H", "2i", 0.1078, 0.7043, 0.3943], ["H", "2i", 0.1243, 0.5762, 0.0133], ["H", "2i", 0.1742, 0.0102, 0.8041], ["H", "2i", 0.1774, 0.1251, 0.4694], ["H", "2i", 0.2279, 0.3358, 0.8044], ["H", "2i", 0.2707, 0.6919, 0.0725], ["H", "2i", 0.2975, 0.9082, 0.9678], ["H", "2i", 0.3449, 0.2767, 0.5754], ["H", "2i", 0.3725, 0.2068, 0.9467], ["H", "2i", 0.3752, 0.988, 0.1352], ["H", "2i", 0.3892, 0.6081, 0.3759], ["H", "2i", 0.3988, 0.913, 0.5099], ["H", "2i", 0.4272, 0.2214, 0.2485], ["H", "2i", 0.4501, 0.6319, 0.7023], ["O", "2i", 0.0105, 0.9668, 0.3475], ["N", "2i", 0.0287, 0.3512, 0.1619], ["N", "2i", 0.1124, 0.1544, 0.3027], ["N", "2i", 0.2083, 0.0917, 0.3881]]}}, "values": {"formation_energy_eV_per_atom": -0.017, "energy_above_hull_meV_per_atom": 212, "cohesive_energy_eV_per_atom": 5.31, "band_gap_eV": 2.97, "gap_is_direct": false, "least_direct_gap_eV": 2.99, "density_g_per_cm3": 1.39, "volume_Å3_per_atom": 9.61, "magnetic_order": "none", "covalent_groups_of_non_metals_per_formula_unit": {"C20H15N3O": 1}, "dimensions_of_bonding": 0, "is_polar": false, "nearest_neighbours_Å": {"H–N": 1.02, "C–H": 1.08, "C–O": 1.23, "C–N": 1.3, "C–C": 1.38}, "neighbours": {"C1": "1 O at 1.23 Å, 1 N at 1.41 Å and 1 C at 1.44 Å", "C2 and C14": "1 N at 1.37 to 1.41 Å and 2 C at 1.40 to 1.41 Å", "C3 and C9": "3 C at 1.40 to 1.48 Å", "C4, C6, C7, C8, C10, C11, C12, C13, C15, C16, C17, C18, C19 and C20": "1 H at 1.08 to 1.09 Å and 2 C at 1.38 to 1.41 Å (C–C–C 119 to 121°)", "C5": "2 N at 1.30 and 1.39 Å and 1 C at 1.48 Å", "H1, H2, H3, H4, H6, H7, H8, H9, H10, H11, H12, H13, H14 and H15": "1 C at 1.08 to 1.09 Å", "H5": "1 N at 1.02 Å, facing 1 O at 1.86 Å (N–H···O 176°)", "O": "1 C at 1.23 Å", "N1": "2 C at 1.30 and 1.37 Å (119° apart)", "N2": "2 C at 1.39 and 1.41 Å and 1 N at 1.40 Å", "N3": "1 H at 1.02 Å, 1 N at 1.40 Å and 1 C at 1.41 Å (N–N–C 116°)"}, "lowest_mixture_of_other_formulas": [{"formula": "C", "share_of_atoms": 0.487}, {"formula": "NH3", "space_group": "P2_13", "share_of_atoms": 0.205, "formation_energy_eV_per_atom": -0.365, "structure_is_from": "the Materials Project"}, {"formula": "NH3·H2O", "space_group": "Pbca", "share_of_atoms": 0.179, "formation_energy_eV_per_atom": -0.675}, {"formula": "CH4", "space_group": "I-43m", "share_of_atoms": 0.128, "formation_energy_eV_per_atom": -0.258, "structure_is_from": "the Materials Project"}], "energy_above_that_mixture_meV_per_atom": 212}, "measured": ["Measured at 298 K: a = 9.036 Å, b = 9.734 Å, c = 10.511 Å, α = 83.84°, β = 69.58° and γ = 68.22° (Yang et al., The Journal of organic chemistry, 2014; COD 4030332). The relaxed volume is 6.8% smaller. In the measured cell, the relaxed fractional coordinates put every atom but H within 0.27 Å of its measured place, and every H within 0.72 Å. A measured place of H is often rough, above all where it was found with X-rays, which hardly see H and put it too near the atom that it is bonded to."], "notes_on_the_results": {"notes": ["DFT reaches this structure both by itself and after a learned potential has taken the relaxation's first steps. No distortion of lower symmetry was looked for, except any that an order of spins or orbitals brings, so the crystal may be unstable against one.", "Its volume ends 7% smaller than in the measured structure from which it began. The calculation leaves out thermal and zero-point expansion.", "The strongest bonds, judged by their lengths, form separate C₂₀H₁₅ON₃ groups, and the shortest contact between those is H–O at 1.86 Å. Between atoms other than H it is O–N at 2.88 Å.", "No moments survive from a start with parallel spins.", "The band gap is indirect, from a point near k = (0.23, −0.4, 0.03) to the zone-boundary point k = (0.5, 0, 0). At their nearest, the two edges' k-points lie 0.29 Å⁻¹ apart. The least direct gap lies at the zone-boundary point k = (0.5, 0, 0). Here k is in the reciprocal axes of the conventional cell."]}, "run_times": {"relaxation_and_ground_state": ["The learned potential PET-MAD, first guess at the structure, which DFT may not use (78 atoms): 57 s on 4 vCPUs (Intel Xeon).", "r²SCAN+rVV10 single point, 2 runs (78 atoms, spin-polarised): 14 s (18 k-points) and 38 s (12 k-points) on 16 vCPUs.", "r²SCAN+rVV10 relaxation, 4 runs (78 atoms): from 20 s (12 k-points, 13 steps) to 1.7 min (12 k-points, 16 steps) on 16 vCPUs, summing to 3.1 min.", "r²SCAN+rVV10 single point with band energies, 3 runs (78 atoms, 18 k-points): from 30 s (bands at 70 k-points) to 56 s (bands at 52 k-points) on 16 vCPUs, summing to 2.1 min.", "Together these used 1.7 vCPU-hours."]}}